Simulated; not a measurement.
{"formula": "CaBi2HfO6", "space_group": "R3", "property": "point defect", "of": {"defect": "Cr on Hf's site"}, "method": {"name": "HSE06 supercell at one k-point, with the atoms held where r²SCAN left them after a search in PBEsol, and corrected for its size", "program": "VASP 6.6.1, with our DFT code for the band gap and the permittivities, and pydefect 0.10.1 for the correction", "known_error": "Twelve levels of V to Ni in five semiconductors, none an oxide or halide, lay 0.2 eV too near the valence band on average and up to 0.75."}, "notes": ["Charges from +2 to −4 were calculated, in a supercell of 60 atoms whose images lie 10.3 Å apart. There, at one mean-value k-point, away from Γ, VASP relaxed 44 defect structures with PBEsol, and then, with r²SCAN, the best at each charge that the defect held. A relaxation stops, often at its first step in the second functional, once it is predicted to gain under 4 meV more in the first or 8 meV in the second, and that gain is counted. One that runs out of steps may have up to 50 meV left. The size correction (after Kumagai and Oba) uses a static permittivity of 24 to 36 by axis.", "Only the nearest neighbours are listed, so longer bonds may be left out.", "The remaining notes are on the crystal's structure and ground state.", "With spin–orbit coupling a gap in r²SCAN is usually too narrow, so it needn't be nearer the real one than the gap without."], "caution": "Some of these results are doubtful; see the notes after them.", "values": {"host_band_gap_eV": 4.29, "stable_charges": [2, 1, 0, -1, -4], "further_charges_may_be_stable": true, "transition_levels": [{"charges": "+2/+1", "above_valence_band_eV": 0.86, "below_conduction_band_eV": 3.43}, {"charges": "+1/0", "above_valence_band_eV": 0.99, "below_conduction_band_eV": 3.29}, {"charges": "0/-1", "above_valence_band_eV": 1.23, "below_conduction_band_eV": 3.06}, {"charges": "-1/-4", "above_valence_band_eV": 3.53, "below_conduction_band_eV": 0.75}]}, "structure": {"cell": {"a": 5.913, "c": 14.847}, "sites": [["Ca", "3a", 0, 0, 0], ["Bi", "3a", 0, 0, 0.2172], ["Bi", "3a", 0, 0, 0.7148], ["Hf", "3a", 0, 0, 0.5053], ["O", "9b", 0.0123, 0.4195, 0.78], ["O", "9b", 0.0284, 0.7519, 0.6079]], "relaxed_in": "r²SCAN", "starting_structure": "a calculated one from the Alexandria database"}, "ground_state": {"method": "r²SCAN", "program": "our DFT code", "energy_above_hull_meV_per_atom": 54, "magnetic_order": "none"}, "notes_on_the_results": {"notes": ["VASP then ran HSE06 on seven of the defect's structures and on the perfect cell, with the atoms held. Those are the states that were stable in r²SCAN or might become so, with any other spin that lay lowest in PBEsol but that neither of the two could hold, and the hybrid hasn't tested any other charge. The valence-band top is the perfect cell's highest level, moved by r²SCAN's step from its k-point to the true top, and the gap of 4.3 eV is HSE06's by our DFT code. These values leave out spin–orbit coupling, which narrows the ground state's gap by 0.59 eV.", "As the Fermi level rises through the gap, the defect's charge goes from +2 to +1, then 0, then −1, then −4. (+2/+1) lies 0.86 eV above the valence-band top and 3.43 eV below the conduction-band bottom. (+1/0) lies 0.99 eV above the valence-band top and 3.29 eV below the conduction-band bottom. (0/−1) lies 1.23 eV above the valence-band top and 3.06 eV below the conduction-band bottom. (−1/−4) lies 3.53 eV above the valence-band top and 0.75 eV below the conduction-band bottom. It takes more than one electron at once (negative U), and there the charge −2 lies 0.46 eV higher and −3 lies 0.08 eV higher.", "Counting from the valence-band top, the study from r²SCAN's energies, in the same gap, has (+2/+1) at 1.35 eV; (+1/0) at 1.45 eV; (0/−1) at 1.60 eV; (−1/−3) at 3.49 eV; (−3/−4) at 3.49 eV.", "At a charge of +2, it has 6 O at 1.68 to 2.12 Å, where Hf had 6 O at 2.04 to 2.18 Å. At a charge of +1, with one unpaired electron and 84% of the atoms' spin on one Cr, it has 6 O at 1.70 to 2.12 Å, where Hf had 6 O at 2.04 to 2.18 Å. At a charge of 0, with two unpaired electrons and 91% of the atoms' spin on one Cr, it has 6 O at 1.82 to 2.09 Å, where Hf had 6 O at 2.04 to 2.18 Å. At a charge of −1, with three unpaired electrons and 97% of the atoms' spin on one Cr, it has 6 O at 2.02 to 2.05 Å, where Hf had 6 O at 2.04 to 2.18 Å. At a charge of −4, with two unpaired electrons and 78% of the atoms' spin on one Cr, it has 6 O at 1.96 to 2.07 Å, where Hf had 6 O at 2.04 to 2.18 Å, and one O atom has moved 1.2 Å off its site.", "At a charge of +1, HSE06 leaves a force of 0.9 eV/Å, net of any in the perfect cell, on an atom, so that state might gain up to some tenths of an eV by relaxing.", "At a charge of 0 at least one starting structure didn't settle, or rearranged the whole cell, and is left out. Where Cr has a partly filled d or f shell, its levels are less sure, since its structures and spins come from semilocal functionals, and a hybrid too can misplace such a shell.", "In r²SCAN another spin lay about as low at a charge of −4. The hybrid may not have been run with that spin, so such a charge may be more stable than it seems here.", "The charge +1 is stable by only 0.07 eV, which is within this method's error, so it may not be stable at all. In the study in r²SCAN, the last electron at a charge of −4 is bound hardly more deeply, if at all, than one that traps itself in the perfect crystal, which gains 0.97 eV with its self-interaction avoided. So it may belong or pass to the host, and that charge may not be stable. In such a compound of Bi, HSE06's gap may be too wide as well as too narrow, and the levels' depths err with it.", "The remaining notes are on the crystal's structure and ground state.", "Without spin–orbit coupling, a wide gap in r²SCAN of an oxide of Bi is typically within about 10% of the measured edge of absorption."]}, "run_times": {"this_property": ["Our DFT code, r²SCAN single point (10 atoms, 4×4×4 k-mesh): 7 s on 4 vCPUs (AMD EPYC).", "Our DFT code, HSE06 single point with band energies (10 atoms, 50 k-points, bands at 2 k-points): 36 s on 16 vCPUs (AMD EPYC).", "Our DFT code, r²SCAN single point with band energies (10 atoms, 5×5×5 k-mesh, bands at 4 k-points): 10 s on 4 vCPUs (AMD EPYC).", "Our DFT code, r²SCAN DFPT Γ-point phonons, permittivity and Born charges with their ground state (10 atoms, 4×4×4 k-mesh, further k-points of its own for the field's response): 26 s on 16 vCPUs (AMD EPYC).", "pydefect, finite-size charge corrections, 49 runs: 2 to 4 s each on 4 vCPUs, summing to 1.9 min.", "Its runs, timed or not, include those on the perfect crystal, and the semilocal search for the defect's structures."]}}